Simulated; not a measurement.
{"formula": "C6H12O2", "space_group": "P-1", "property": "relaxed structure and formation energy", "method": {"name": "r²SCAN+rVV10", "program": "dft", "known_error": "On molecular and organic crystals with hydrogen in our tests, none with a Hubbard U, it put 14 formation energies 0.1 eV per atom below their measured enthalpies, and made volumes 5% too small, on average. Its competing phases and elements may have used any of our builds. Put on one zero, their energies agreed within 0.13 meV per atom in nine of ten, but about one magnetic run in fifty ended in another state."}, "notes": ["The hull is built from a list of measured and predicted phases of these elements, in the same method. Most of those were relaxed by a learned potential and then loosely by DFT, which in a few left the potential's cell as it was.", "The formation energy leaves out zero-point energy, which matters with so much hydrogen.", "The cohesive energy is relative to free atoms, and not to free molecules.", "An organic compound can lie far above the hull and still keep, since its bonds change only over high barriers.", "The groups are judged by their atoms' distances, and leave out bonds to metals.", "A label such as C1 counts that element's sites, in the structure's order.", "The formation energy is relative to graphite, H₂ molecules and O₂ molecules.", "In a crystal of molecules, the gap in r²SCAN+rVV10 was typically 35 to 45% narrower than by G₀W₀ in our tests."], "structure": {"cell": {"a": 4.697, "b": 7.407, "c": 9.674, "alpha": 100.47, "beta": 95.2, "gamma": 98.62}, "sites": [["C", "2i", 0.0385, 0.3184, 0.1473], ["C", "2i", 0.0726, 0.5388, 0.7459], ["C", "2i", 0.1604, 0.5754, 0.3672], ["C", "2i", 0.2009, 0.7831, 0.9696], ["C", "2i", 0.2587, 0.064, 0.6949], ["C", "2i", 0.4275, 0.1916, 0.617], ["H", "2i", 0.0715, 0.6615, 0.451], ["H", "2i", 0.1267, 0.8893, 0.0451], ["H", "2i", 0.0375, 0.0189, 0.6427], ["H", "2i", 0.1287, 0.2196, 0.2031], ["H", "2i", 0.1777, 0.4454, 0.8015], ["H", "2i", 0.2404, 0.61, 0.6933], ["H", "2i", 0.2183, 0.3886, 0.1014], ["H", "2i", 0.2626, 0.1288, 0.8057], ["H", "2i", 0.2816, 0.686, 0.0297], ["H", "2i", 0.2912, 0.487, 0.4146], ["H", "2i", 0.3842, 0.8516, 0.9255], ["H", "2i", 0.3632, 0.9411, 0.6905], ["O", "2i", 0.3467, 0.6984, 0.2997], ["O", "2i", 0.3732, 0.1954, 0.4923]], "relaxed_in": "r²SCAN+rVV10", "before_relaxation": {"source": "a measured one from the Crystallography Open Database", "space_group": "P-1", "cell": {"a": 4.727, "b": 7.696, "c": 10.139, "alpha": 100.74, "beta": 96, "gamma": 99.34}, "sites": [["C", "2i", 0.0567, 0.3252, 0.1446], ["C", "2i", 0.0599, 0.5498, 0.7487], ["C", "2i", 0.17, 0.5644, 0.3619], ["C", "2i", 0.1774, 0.7793, 0.9695], ["C", "2i", 0.275, 0.0656, 0.6894], ["C", "2i", 0.4329, 0.1953, 0.6167], ["H", "2i", 0.0809, 0.6309, 0.4365], ["H", "2i", 0.0958, 0.8659, 0.038], ["H", "2i", 0.0981, 0.0075, 0.6299], ["H", "2i", 0.1454, 0.2381, 0.1865], ["H", "2i", 0.1621, 0.4712, 0.7951], ["H", "2i", 0.2056, 0.6241, 0.7048], ["H", "2i", 0.2077, 0.398, 0.1077], ["H", "2i", 0.2414, 0.1286, 0.7779], ["H", "2i", 0.2725, 0.6978, 0.0129], ["H", "2i", 0.2946, 0.4872, 0.3961], ["H", "2i", 0.3283, 0.8469, 0.9317], ["H", "2i", 0.3985, 0.9822, 0.6998], ["O", "2i", 0.3432, 0.6943, 0.3008], ["O", "2i", 0.3716, 0.2022, 0.4998]]}}, "values": {"formation_energy_eV_per_atom": -0.352, "energy_above_hull_meV_per_atom": 97, "cohesive_energy_eV_per_atom": 4.35, "band_gap_eV": 5.74, "gap_is_direct": false, "least_direct_gap_eV": 5.8, "density_g_per_cm3": 1.19, "volume_Å3_per_atom": 8.12, "magnetic_order": "none", "covalent_groups_of_non_metals_per_formula_unit": {"C6H12O2": 1}, "dimensions_of_bonding": 0, "is_polar": false, "nearest_neighbours_Å": {"C–H": 1.09, "C–O": 1.22}, "neighbours": {"C1 and C2": "2 H at 1.10 Å (106° apart) and 2 C at 1.51 to 1.53 Å (C–C–C 111 to 114°)", "C3": "2 H at 1.09 Å (109° apart), 1 O at 1.45 Å and 1 C at 1.51 Å (O–C–C 107°)", "C4 and C5": "3 H at 1.09 Å and 1 C at 1.49 to 1.52 Å", "C6": "2 O at 1.22 and 1.34 Å (123° apart) and 1 C at 1.49 Å", "H1, H2, H3, H4, H5, H6, H7, H8, H9, H10, H11 and H12": "1 C at 1.09 to 1.10 Å", "O1": "2 C at 1.34 and 1.45 Å (116° apart)", "O2": "1 C at 1.22 Å"}, "lowest_mixture_of_other_formulas": [{"formula": "CH4", "space_group": "I-43m", "share_of_atoms": 0.5, "formation_energy_eV_per_atom": -0.258, "structure_is_from": "the Materials Project"}, {"formula": "H2O", "space_group": "R-3", "share_of_atoms": 0.3, "formation_energy_eV_per_atom": -1.067, "structure_is_from": "the Materials Project"}, {"formula": "C", "share_of_atoms": 0.2}], "energy_above_that_mixture_meV_per_atom": 97}, "measured": ["Measured at 150 K: a = 4.727 Å, b = 7.696 Å, c = 10.139 Å, α = 100.74°, β = 96.00° and γ = 99.34° (Shallard-Brown et al., Acta Crystallographica E, 2005; COD 2205224). The relaxed volume is 8.3% smaller. In the measured cell, the relaxed fractional coordinates put every atom but H within 0.12 Å of its measured place, and every H within 0.35 Å. A measured place of H is often rough, above all where it was found with X-rays, which hardly see H and put it too near the atom that it is bonded to.", "Measured: volume 8.85 Å³/atom (150 K, diffraction)."], "notes_on_the_results": {"notes": ["DFT reaches this structure both by itself and after a learned potential has taken the relaxation's first steps. No distortion of lower symmetry was looked for, except any that an order of spins or orbitals brings, so the crystal may be unstable against one.", "Its volume ends 8% smaller than in the measured structure from which it began. The calculation leaves out thermal and zero-point expansion.", "The strongest bonds, judged by their lengths, form separate C₆H₁₂O₂ groups, and the shortest contact between those is H–H at 2.40 Å. Between atoms other than H it is C–O at 3.18 Å.", "Another structure of this formula, a measured one (COD 4502413) in space group P2_1/c, made of separate C₆H₁₂O₂ molecules whose atoms are bonded differently, lies 6 meV per atom below the crystal. That structure has a formation energy of −0.358 eV per atom and 7.4 Å³ per atom, and is listed with 80 atoms in its primitive cell. On its own mesh of k-points, that structure's gap is 6.2 eV in r²SCAN+rVV10.", "The relaxed crystal is itself among the listed phases, and the Materials Project or the COD lists a sample in its space group.", "No moments survive from a start with parallel spins.", "The band gap is indirect, from a point near k = (0.28, 0.32, −0.03) to a point near k = (0.14, −0.2, 0). The least direct gap lies at the zone-boundary point k = (0, 0, 0.5). Here k is in the reciprocal axes of the conventional cell."]}, "run_times": {"relaxation_and_ground_state": ["The learned potential PET-MAD, first guess at the structure, which DFT may not use (40 atoms): 16 s on 4 vCPUs (Intel Xeon).", "r²SCAN+rVV10 single point, 2 runs (40 atoms, 30 k-points, spin-polarised): 8 to 9 s each on 16 vCPUs (AMD EPYC).", "r²SCAN+rVV10 relaxation, 4 runs (40 atoms): from 7 s (30 k-points, 2 steps) to 18 s (20 k-points, 17 steps) on 16 vCPUs (AMD EPYC), summing to 55 s.", "r²SCAN+rVV10 single point with band energies, 2 runs (40 atoms, 30 k-points): 7 s (bands at 138 k-points) and 8 s (bands at 52 k-points) on 16 vCPUs (AMD EPYC).", "Together these used 24 vCPU-minutes."]}}